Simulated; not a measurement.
{"formula": "Ni2RuZn", "space_group": "P4/mmm", "property": "band gap", "method": {"name": "HSE06, without phonons or spin–orbit coupling", "program": "dft", "known_error": "In our tests HSE06 closed several narrow gaps, of up to 0.3 eV, and an optical one of 0.75 eV. A zero can also be false where the real crystal has a lower symmetry."}, "caution": "Some of these results are doubtful; see the notes after them.", "values": {"band_gap_eV": 0.0}, "structure": {"cell": {"a": 2.586, "c": 7.098}, "sites": [["Ni", "2g", 0, 0, 0.2523], ["Ru", "1c", 0.5, 0.5, 0], ["Zn", "1d", 0.5, 0.5, 0.5]], "relaxed_in": "r²SCAN", "starting_structure": "a calculated one from the Alexandria database"}, "ground_state": {"method": "r²SCAN", "program": "dft", "energy_above_hull_meV_per_atom": 92, "band_gap_eV": 0.0, "magnetic_order": "antiferromagnetic", "kind_of_order_is_decided_in_this_method": false}, "notes_on_the_results": {"notes": ["The moments change markedly in HSE06: one on Ru is 1.57 μB, against 0.48 μB in r²SCAN.", "In a metal a hybrid usually overstates the moments of d electrons, so the larger moment needn't be the right one.", "The remaining notes are on the crystal's structure and ground state.", "The magnetic order is undecided, since the lowest states are too close to rank with confidence. DFT often gives a metal weak moments that the real one lacks, so this one's may not be real.", "The ground state leaves out spin–orbit coupling, which is strong on Ru, and can change or remove the moments, and with them the order and any gap."]}, "run_times": {"this_property": ["HSE06 single point with band energies (8 atoms, 162 k-points, bands at 6 k-points, spin-polarised): 36 s on 16 vCPUs (AMD EPYC).", "HSE06 single point (8 atoms, 162 k-points, spin-polarised): 14 s on 16 vCPUs (AMD EPYC).", "Together these used 13 vCPU-minutes."]}}